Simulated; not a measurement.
{"formula": "Sc3InS6", "space_group": "R3", "property": "point defect", "of": {"defect": "Mg on In's site"}, "method": {"name": "HSE06 supercell at one k-point, with the atoms held where r²SCAN left them after a search in PBEsol, and corrected for its size", "program": "VASP 6.6.1, with our DFT code for the band gap and the permittivities, and pydefect 0.10.1 for the correction"}, "notes": ["Charges from +1 to −1 were calculated, in a supercell of 50 atoms whose images lie 9.5 Å apart. There, at one mean-value k-point, away from Γ, VASP relaxed ten defect structures with PBEsol, and then, with r²SCAN, the best at each charge that the defect held. A relaxation stops, often at its first step in the second functional, once it is predicted to gain under 4 meV more in the first or 8 meV in the second, and that gain is counted. One that runs out of steps may have up to 50 meV left. The size correction (after Kumagai and Oba) uses a static permittivity of 20 to 23 by axis.", "This Mg has no valence electron left to give once the defect's charge is −1, so at +1 the further holes are on the host's atoms. Only the nearest neighbours are listed, so longer bonds may be left out.", "The remaining notes are on the crystal's structure and ground state.", "The gap in r²SCAN is typically 20 to 30% too narrow, by our tests."], "caution": "Some of these results are doubtful; see the notes after them.", "structure": {"cell": {"a": 6.495, "c": 17.626}, "sites": [["Sc", "3a", 0, 0, 0], ["Sc", "3a", 0, 0, 0.1958], ["Sc", "3a", 0, 0, 0.5049], ["In", "3a", 0, 0, 0.7017], ["S", "9b", 0.0015, 0.69, 0.5972], ["S", "9b", 0.0107, 0.3102, 0.0975]], "relaxed_in": "r²SCAN", "starting_structure": "a calculated one from the Alexandria database"}, "values": {"host_band_gap_eV": 2.4, "stable_charges": [1, -1], "transition_levels": [{"charges": "+1/-1", "above_valence_band_eV": 0.49, "below_conduction_band_eV": 1.91}]}, "ground_state": {"method": "r²SCAN", "program": "our DFT code", "energy_above_hull_meV_per_atom": 45, "magnetic_order": "none"}, "notes_on_the_results": {"notes": ["VASP then ran HSE06 on three of the defect's structures and on the perfect cell, with the atoms held. Those are the states that were stable in r²SCAN or might become so, and the hybrid hasn't tested any other charge. The valence-band top is the perfect cell's highest level, moved by r²SCAN's step from its k-point to the true top, and the gap of 2.4 eV is HSE06's by our DFT code.", "As the Fermi level rises through the gap, the defect's charge goes from +1 to −1. (+1/−1) lies 0.49 eV above the valence-band top and 1.91 eV below the conduction-band bottom. It takes more than one electron at once (negative U), and there the charge 0 lies 0.47 eV higher.", "Counting from the valence-band top, the study from r²SCAN's energies, in the same gap, has (+1/−1) at 0.37 eV.", "At a charge of −1, it has 6 S at 2.54 to 2.69 Å, where In had 6 S at 2.56 to 2.73 Å. At a charge of +1, it has 6 S at 2.41 to 2.78 Å, where In had 6 S at 2.56 to 2.73 Å, and lies 0.4 Å off the site, and one S atom has moved 1.0 Å off its site, and two S have formed a bond of 2.11 Å.", "HSE06 often makes so wide a gap too narrow, by a few tenths of an eV or, in the widest, by over 2 eV, so levels may lie further from one edge or both than is given, and one just inside the true gap may be missed."], "on_the_method": {"known_error": "Only two deep acceptors' levels were checked, which were 0.06 and 0.13 eV deeper than measured."}}, "run_times": {"this_property": ["Our DFT code, r²SCAN single point (10 atoms, 50 k-points): 7 s on 4 vCPUs (Intel Xeon 6975P-C).", "Our DFT code, HSE06 single point with band energies (10 atoms, 50 k-points, bands at 2 k-points): 57 s on 16 vCPUs (AMD EPYC).", "Our DFT code, r²SCAN single point with band energies (10 atoms, 98 k-points, bands at 4 k-points): 12 s on 4 vCPUs (Intel Xeon Platinum 8259CL).", "Our DFT code, r²SCAN DFPT Γ-point phonons, permittivity and Born charges with their ground state (10 atoms, 81 k-points, further k-points of its own for the field's response): 5 s on one H100 GPU.", "pydefect, finite-size charge corrections, 19 runs: 2 to 3 s each on 4 vCPUs (AMD EPYC), summing to 46 s.", "Its runs, timed or not, include those on the perfect crystal, and the semilocal search for the defect's structures."]}}